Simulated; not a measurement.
{"formula": "YSi", "space_group": "Cmcm", "property": "relaxed structure and ground state", "method": {"name": "r²SCAN", "program": "dft", "in_general": "The crystal is relaxed with density functional theory in a plane-wave PAW code, using r²SCAN, a meta-GGA functional, with spin. DFT starts from a learned potential's guess (PET-MAD or PET-OMat) where that lies near the starting structure, and from the starting structure too where the guess goes far. A few collinear magnetic orders are tried wherever a moment survives, and the relaxation keeps the starting symmetry unless such an order lowers it. All this is at 0 K, for perfectly ordered crystals, without zero-point energy, spin–orbit coupling, a Hubbard U or long-range dispersion forces."}, "values": {"volume_Å3_per_atom": 21.73, "density_g_per_cm3": 4.47, "formation_energy_eV_per_atom": -0.9, "cohesive_energy_eV_per_atom": 5.29, "band_gap_eV": 0.0, "magnetic_order": "none"}, "structure": {"cell": {"a": 4.287, "b": 10.561, "c": 3.84}, "sites": [["Y", "4c", 0, 0.1404, 0.25], ["Si", "4c", 0, 0.4244, 0.25]], "relaxed_in": "r²SCAN", "starting_structure": "a calculated one from the Materials Project", "before_relaxation": {"space_group": "Cmcm", "cell": {"a": 4.287, "b": 10.568, "c": 3.834}, "sites": [["Y", "4c", 0, 0.1406, 0.25], ["Si", "4c", 0, 0.4245, 0.25]]}}, "notes_on_the_results": {"notes": ["Relaxed YSi: space group Cmcm, 4 atoms in the primitive cell, 21.73 Å³ per atom, 4.47 g/cm³", "Neighbours: Y has 7 Si (4 at 2.96, 1 at 3.00 and 2 at 3.13 Å) and 6 Y (2 at 3.53 and 4 at 3.69 Å). Si has 2 Si at 2.50 Å (100° apart) and 7 Y (4 at 2.96, 1 at 3.00 and 2 at 3.13 Å).", "Formation energy: −0.900 eV per atom, from hcp Y (space group P6_3/mmc, ferromagnetic in r²SCAN, unlike the real metal; the moments lower it by about 40 meV per atom) and Si (space group Fd-3m).", "Cohesive energy: 5.29 eV per atom, from free atoms. The elements' own are Y 4.12, Si 4.67. The calculated values leave out spin–orbit coupling, which lowers the cohesive energy of this crystal by 0.02 eV per atom, to 5.27. That estimate has only the changes in the elements' own cohesive energies.", "Magnetism: no moments. No lower state came from starting with parallel or opposed spins.", "Band gap (r²SCAN): none, so it is a metal. The density of states at the Fermi level, averaged over about 0.1 eV, is 0.48 per eV per atom."]}, "run_times": {"this_calculation": ["r²SCAN single point, 10 runs: from 2 s (4 atoms, 120 k-points, spin-polarised) to 20 s (8 atoms, 210 k-points, spin-polarised, light settings) on 4 vCPUs, summing to 74 s.", "r²SCAN single point, 2 runs (8 atoms, spin-polarised, light settings): 5 s (256 k-points) and 7 s (192 k-points) on 16 vCPUs (AMD EPYC).", "r²SCAN relaxation (4 atoms, 448 k-points, 5 steps): 7 s on 4 vCPUs (Intel Xeon 6975P-C).", "r²SCAN relaxation (4 atoms, 2,496 k-points, 5 steps): 12 s on 16 vCPUs (Intel Xeon).", "r²SCAN single point with band energies (4 atoms, 480 k-points, bands at 401 k-points): 8 s on 4 vCPUs (AMD EPYC 9R45).", "Together these used 12 vCPU-minutes."]}}